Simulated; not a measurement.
{"formula": "SrRhF6", "space_group": "R-3", "property": "magnetocrystalline anisotropy and orbital moments", "method": {"name": "r²SCAN with spin–orbit coupling", "program": "dft", "known_error": "Our tests hardly cover such a crystal, and so don't give its error."}, "notes": ["These values belong to the calculated collinear order, which may well not be the real one, and another order would have others.", "With 4d and 5d ions we have set three insulators against measurements, whose sizes are uncertain by a factor of two or three. For SrRu₂O₆ and NaOsO₃ r²SCAN gave the measured easy axis, but a smaller size, by up to about five times, or fifteen with canting left out. For (NH₄)₂ReF₆, with rubidium standing in for its ammonium, it gave about twice the size that a powder's susceptibility suggests, and the other sign.", "The finest k-mesh has 432 points, with a smearing of 0.05 eV.", "The anisotropy is for 0 K, and includes the dipolar energy.", "The remaining notes are on the crystal's structure and ground state.", "r²SCAN can choose the wrong magnetic order, or give one to a crystal that really has none."], "caution": "Some of these results are doubtful; see the notes after them.", "structure": {"cell": {"a": 5.316, "c": 15.145}, "sites": [["Sr", "3a", 0, 0, 0], ["Rh", "3b", 0, 0, 0.5], ["F", "18f", 0.0284, 0.3039, 0.4254]], "relaxed_in": "r²SCAN", "starting_structure": "a calculated one from the Alexandria database"}, "values": {"anisotropy_constant_MJ_per_m3": -7.02, "anisotropy_energy_meV_per_magnetic_atom": -5.4, "easy_plane_at_right_angles_to": "c", "direction_is_clear_of_the_known_error": null, "spin_magnetisation_T": 0.09}, "ground_state": {"method": "r²SCAN", "program": "dft", "energy_above_hull_meV_per_atom": 36, "magnetic_order": "ferromagnetic", "kind_of_order_is_decided_in_this_method": false}, "notes_on_the_results": {"notes": ["These values may be far off, even in sign, since it is an insulator whose Rh has 3 of one spin's d orbitals, and 2 of the other's, over 80% full.", "The anisotropy is from self-consistent runs with spin–orbit coupling, since second variation fails for it. In r²SCAN, without the coupling, the spin moments within atomic spheres are Rh 0.59, F 0.04 μB. Without spin–orbit coupling, and on a rough k-mesh, the gap is about 0.4 eV. With the coupling, the narrowest in the self-consistent runs is 0.35 eV.", "The spins come out lying in the plane at right angles to c. Along c they cost 5.42 meV per magnetic atom more, so K = −7.02 MJ/m³.", "No orbital moments are given, since they come from second variation, which fails for this crystal.", "The anisotropy field 2|K|/M would be 187.2 T, but no field, magnetic hardness or energy product is given as a value where μ₀M is under 0.2 T.", "The remaining notes are on the crystal's structure and ground state.", "The crystal lies 36 meV per atom above another structure of this formula, one built by analogy with a form of BaIrF₆, in space group R-3 too but with its atoms arranged differently.", "Another structure of this formula, one from the Materials Project in space group R-3m, lies 30 meV per atom below the crystal.", "The magnetic order is undecided, since the lowest states are too close to rank with confidence.", "The gap depends on the order: in r²SCAN and on the same k-points, another state, with opposed spins and no net moment, has a gap that is 0.13 eV wider.", "Without a U, the gap in r²SCAN of a compound with moments on an open d shell can be several times too narrow.", "The ground state leaves out spin–orbit coupling, which is strong on Rh, and can change or remove the moments, and with them the order and any gap."]}, "run_times": {"this_property": ["r²SCAN single point with force-theorem magnetic anisotropy, stopped by an error (8 atoms, 5×5×5 k-mesh, spin-polarised): 12 s on 16 vCPUs (AMD EPYC).", "r²SCAN single point (8 atoms, 5×5×5 k-mesh, spin-polarised): 18 s on 4 vCPUs (AMD EPYC).", "pymatgen, Ewald sums of magnetic dipoles: 1 s on 4 vCPUs (Intel Xeon).", "r²SCAN+SOC single point, 2 runs (8 atoms, 5×5×5 k-mesh): 49 to 94 s each on 4 vCPUs (AMD EPYC).", "r²SCAN+SOC single point, 2 runs (8 atoms, 432 k-points): 38 to 96 s each on 16 vCPUs (AMD EPYC).", "Together these used 50 vCPU-minutes."]}}